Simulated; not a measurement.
{"property": "formation energy and charge levels of a defect in a 2D semiconductor or insulator", "host": "monolayer h-BN (honeycomb)", "formula": "BN", "defect": "the atoms of OH on a site of N", "symbol": "OH_N", "series": ["Groups on a site of N, in monolayer h-BN, with what is put in changing", "Monolayers with OH on the site of an anion, with the host changing"], "method": "Plane-wave PAW DFT in our DFT code, on a free-standing monolayer that repeats only in its plane, with no symmetry and no vibrations. r²SCAN+rVV10 made 84 rough relaxations in a cell of 50 sites at one k-point, from different sites, remade bonds, random moves and net spins, and from the lowest neutral shapes among 120 relaxations in the learned potential PET-MAD and in another. r²SCAN+rVV10 relaxed the lowest few at each charge in the main cell of 162 sites at Γ, and HSE06, which has no dispersion here, relaxed the lowest few of those, and each charge's shape at the next. r²SCAN+rVV10 also tried HSE06's lowest. rev-vdW-DF2 relaxed only r²SCAN+rVV10's lowest, or failing that HSE06's. Each of these three functionals has its own lattice, which is held. Forces were brought under 0.025 eV/Å. The charges from −2 to +2 were tried. The screened hybrid is a single point on HSE06's structure. It is r²SCAN with a share of exact exchange that follows the sheet's calculated screening, from 18% at short range to 100% at long range. Spin–orbit coupling is only in the values that name it, which are single points with any moment along the normal. Each listed charge's lowest state in the main cell was tested by our DFT code's search for lower electronic states. A charged cell is corrected to a lone defect by our own form of the dielectric-slab correction (after Komsa and others, Phys. Rev. X 4, 031044), with r²SCAN+rVV10's static polarisabilities and the far atoms' potentials.", "lab_check_and_known_error": "This kind missed its lab check for levels, sites and ionisation energies, and passed it for the type of doping. The levels were measured by tunnelling in Mo and W dichalcogenides on substrates, while these sheets are free, and are themselves uncertain by 0.1 to 0.35 eV. With spin–orbit shifts added, HSE06's one-electron levels missed 21 measured depths by 0.30 eV on average (14% of the gap, against a mark of 10%), mostly by being shallower, and ordered 87% of clearly different pairs rightly. Its charge transition levels missed 12 by 0.29 eV (15%), the screened hybrid's by 0.27 (14%), and both ordered only 55% rightly. HSE06 had the measured type of doping in 24 of 26 cases, and the site, shape or spin in 10 of 14, some of them measured on thicker crystals, and two hosts' ionisation energies missed by 3% on average. Before doubtful measurements were set aside those were 25 of 29, 10 of 15 and, for three hosts, 6%. No formation energy was checked against a measurement. In r²SCAN+rVV10, and mostly in Mo and W dichalcogenides, a cell about twice as large moved formation energies and levels by 0.02 eV on average (under 1% of the mean energy or gap), though a shallow carrier's can move by 0.2. In that functional VASP repeated 49 formation energies to 0.02 eV on average (0.7% of their mean size), and 99 levels to under 0.01 eV (0.3% of the gap). In 59 cases from across this kind, a search with three times the starts found an HSE06 state that was over 0.1 eV lower (4% of a typical gap) at 10 of 195 charges, by up to 0.85 eV, though at none in a Mo or W dichalcogenide.", "definitions": "A defect counts as named while its guests stay near their sites and no other atom leaves its own by most of a bond. Other defects of the same atoms, such as swaps, weren't searched in full. Charge transition levels are thermodynamic, between the lowest shapes and spins found at each charge, and include the weakly screened energy of charging a sheet in vacuum. Of the band gaps, only the screened hybrid's and G₀W₀'s have that energy too, so a level just beyond another method's edge (a negative depth) can be inside a free sheet's gap. The screened hybrid's depths can be a few tenths of an eV too large, as its gap is mostly wider than G₀W₀'s and lacks spin–orbit coupling. A substrate or a dielectric would narrow the gap, and make donors and acceptors shallower. A carrier spreads over the cell if its mean weight on the outer half of the atoms is over 60% of that on all. A charge that is only such a carrier isn't counted, and a method that doesn't hold a charge has no value for its levels. A defect that is positive at mid-gap acts as a donor, and one that is negative as an acceptor, while a neutral one may still be a deep trap. There two charges are given where a level lies within 0.1 eV, and a neutral defect's spread carrier counts as given up. The screening length is 2π times the in-plane polarisability. One-electron levels are Kohn–Sham eigenvalues above that method's valence band, aligned by the far atoms with no charge correction. They're among the ten bands on either side of the last filled one, less those that spread over the cell. Without spin or spin–orbit coupling each holds two electrons. HSE06's solid reservoirs have r²SCAN+rVV10's cells, which are scaled to its own minimum unless they hold layers, chains or molecules. In a limit that is rich in one of the host's elements, the monolayer sets the other's, and no further compound is considered. A method in which the monolayer is unstable against its elements has no such limits. Heights count from the bent sheet, and nearest atoms are in Å from the defect's middle, with z along the normal. Moments are Hirshfeld's. A small v is a vacancy.", "notes": ["The bottom of this sheet's conduction band is a weakly bound state near the vacuum level, so depths from it are less sure.", "In r²SCAN+rVV10 the level to the charge -1 lies well inside the conduction band, and isn't listed.", "In r²SCAN+rVV10 the level to the charge -2 lies well inside the conduction band, and isn't listed."], "host_values": {"lattice_constants_Å": {"HSE06": [2.495], "r²SCAN+rVV10": [2.499], "rev-vdW-DF2": [2.509]}, "bonds_in_HSE06_Å": {"B–N": [1.44]}, "band_gap_eV": {"HSE06": 5.67, "screened hybrid": 7.72, "r²SCAN+rVV10": 5.21, "rev-vdW-DF2": 4.36, "r²SCAN+rVV10 with spin–orbit coupling": 5.21, "G₀W₀ from r²SCAN, on HSE06's structure": 7.34}, "valence_band_from_the_vacuum_eV": {"HSE06": -6.57, "screened hybrid": -7.85, "r²SCAN+rVV10": -6.04, "rev-vdW-DF2": -5.97, "r²SCAN+rVV10 with spin–orbit coupling": -6.04}, "static_screening_length_in_r²SCAN+rVV10_Å": 8.6, "formation_energy_eV_per_formula_unit": {"HSE06": -2.67, "r²SCAN+rVV10": -2.69, "rev-vdW-DF2": -2.55}}, "formation_energy_when_neutral_eV": {"from O₂ gas, H₂ gas and N₂ gas": {"HSE06": -0.54, "r²SCAN+rVV10": -0.61, "rev-vdW-DF2": -0.63}, "on the two limits": "They are lower bounds, since a guest's own compounds with the host's elements may form first, which can raise them by several eV.", "B-rich, with O from O₂ gas and H from H₂ gas": {"HSE06": -3.21, "r²SCAN+rVV10": -3.29, "rev-vdW-DF2": -3.18}, "N-rich, with O from O₂ gas and H from H₂ gas": {"HSE06": -0.54, "r²SCAN+rVV10": -0.61, "rev-vdW-DF2": -0.63}}, "charge_with_the_Fermi_level_at_mid_gap": {"HSE06": "0", "screened hybrid": "0", "r²SCAN+rVV10": "0", "rev-vdW-DF2": "0"}, "charges_stable_within_the_gap": {"HSE06": [0], "screened hybrid": [2, 0]}, "charge_transition_levels": [{"transition": "(+2/+1)", "from_the_vacuum_eV": {"HSE06": -6.51, "screened hybrid": -6.6, "r²SCAN+rVV10": -6.84, "rev-vdW-DF2": -7.15, "r²SCAN+rVV10 with spin–orbit coupling": -6.84}, "above_the_valence_band_eV": {"HSE06": 0.06, "screened hybrid": 1.25, "r²SCAN+rVV10": -0.8, "rev-vdW-DF2": -1.17, "r²SCAN+rVV10 with spin–orbit coupling": -0.8}, "below_the_conduction_band_eV": {"HSE06": 5.61, "screened hybrid": 6.47, "r²SCAN+rVV10": 6.0, "rev-vdW-DF2": 5.54, "r²SCAN+rVV10 with spin–orbit coupling": 6.0}, "notes_on_the_results": {"caution": ["In HSE06 the charge +1 is never the lowest (negative U)."]}}, {"transition": "(+1/0)", "from_the_vacuum_eV": {"HSE06": -6.86, "screened hybrid": -6.97, "r²SCAN+rVV10": -6.57, "rev-vdW-DF2": -6.51, "r²SCAN+rVV10 with spin–orbit coupling": -6.57}, "above_the_valence_band_eV": {"HSE06": -0.29, "screened hybrid": 0.87, "r²SCAN+rVV10": -0.52, "rev-vdW-DF2": -0.54, "r²SCAN+rVV10 with spin–orbit coupling": -0.52}, "below_the_conduction_band_eV": {"HSE06": 5.96, "screened hybrid": 6.85, "r²SCAN+rVV10": 5.73, "rev-vdW-DF2": 4.9, "r²SCAN+rVV10 with spin–orbit coupling": 5.73}, "notes_on_the_results": {"caution": ["In HSE06 the charge +1 is never the lowest (negative U)."]}}, {"transition": "(+2/0)", "from_the_vacuum_eV": {"HSE06": -6.68, "screened hybrid": -6.79, "r²SCAN+rVV10": -6.7, "rev-vdW-DF2": -6.83, "r²SCAN+rVV10 with spin–orbit coupling": -6.7}, "above_the_valence_band_eV": {"HSE06": -0.12, "screened hybrid": 1.06, "r²SCAN+rVV10": -0.66, "rev-vdW-DF2": -0.86, "r²SCAN+rVV10 with spin–orbit coupling": -0.66}, "below_the_conduction_band_eV": {"HSE06": 5.78, "screened hybrid": 6.66, "r²SCAN+rVV10": 5.87, "rev-vdW-DF2": 5.22, "r²SCAN+rVV10 with spin–orbit coupling": 5.87}}], "agreement_of_the_methods": "HSE06, r²SCAN+rVV10 and rev-vdW-DF2 agree on the sign of the formation energy from the elements, and span 0.09 eV, or 14% of the largest. HSE06, screened hybrid, r²SCAN+rVV10 and rev-vdW-DF2 agree on its charge at mid-gap. From the vacuum, the 4 functionals' (+2/+1) levels span 0.64 eV, or 11% of HSE06's gap. From the vacuum, the 4 functionals' (+1/0) levels span 0.46 eV, or 8% of HSE06's gap. From the vacuum, the 4 functionals' (+2/0) levels span 0.15 eV, or 3% of HSE06's gap.", "states": [{"charge": 2, "method": "HSE06", "net_spin_μB": 0, "structure": "One O lies on a site of N, with 3 B at 1.44 and 1.52 (×2) Å. One H lies 1.34 Å from the sheet's middle plane, in line with a site of N along the normal, with 1 N at 1.03 Å. The sheet bends by 0.5 Å across the cell.", "Bader_charges_e": ["O -1.64", "H +0.45"], "one_electron_levels_in_the_gap_eV": {"HSE06": ["3.48: empty, 63% on B, 21% on N, 12% on H, 5% on O", "4.09: empty, 60% on B, 21% on N, 12% on H, 6% on O", "4.41: empty, 52% on B, 24% on N, 18% on H, 6% on O", "4.73: empty, 67% on B, 25% on N, 7% on H", "4.79: empty, 72% on B, 23% on N", "5.21: empty, 65% on B, 26% on N", "5.51: empty, 47% on B, 33% on N, 13% on H, 7% on O", "5.56: empty, 69% on B, 28% on N", "5.60: empty, 65% on B, 27% on N, 6% on H"], "r²SCAN+rVV10 with spin–orbit coupling": ["2.76 (×2): empty", "3.38 (×2): empty", "3.79 (×2): empty", "4.03 (×4): empty", "4.48 (×2): empty", "4.81 (×2): empty", "4.85 (×2): empty", "4.92 (×2): empty", "5.04 (×2): empty"]}, "charge_correction_eV": 3.6, "nearest_atoms": ["O -1.26 0.01 0.29", "H 1.26 -0.01 1.70", "N 1.22 0.00 0.67", "B -0.04 0.78 0.37", "B -1.27 -1.49 0.24", "B -2.58 0.76 0.19", "B 1.25 -1.51 0.34", "B 2.56 0.77 0.35", "N -0.03 2.15 0.26", "N -2.51 2.16 0.16", "N -2.50 -2.14 0.20", "N -0.02 -2.14 0.24", "N -3.75 0.01 0.17", "N 3.73 0.01 0.26", "N 2.48 -2.16 0.24", "N 2.48 2.17 0.26", "B -1.28 2.91 0.17", "B -3.78 -1.44 0.17"]}, {"charge": 1, "method": "HSE06", "net_spin_μB": 1, "structure": "One O lies on a site of N, with 3 B at 1.46 (×2) and 1.55 Å. One H lies 1.56 Å from the sheet's middle plane, in line with a site of B along the normal, with 1 B at 1.31 Å. The sheet bends by 0.2 Å across the cell.", "largest_moments_μB": ["H 0.26", "N 0.20", "N 0.20", "B 0.10", "N 0.05"], "Bader_charges_e": ["O -1.63", "H -0.28"], "one_electron_levels_in_the_gap_eV": {"HSE06": ["5.35: up, empty, 73% on B, 21% on N, 5% on O", "5.43: up, empty, 74% on B, 23% on N", "5.56: up, empty, 45% on B, 39% on N, 12% on H", "0.76: down, empty, 51% on N, 31% on H, 15% on B", "5.37: down, empty, 73% on B, 21% on N, 5% on O", "5.43: down, empty, 74% on B, 23% on N", "5.60: down, empty, 47% on B, 40% on N, 9% on H"], "r²SCAN+rVV10 with spin–orbit coupling": ["0.04: empty", "4.93 (×2): empty", "4.98 (×2): empty"]}, "charge_correction_eV": 0.88, "nearest_atoms": ["O -0.66 -0.38 0.09", "H 0.66 0.38 1.72", "B 0.65 0.37 0.41", "B -0.64 -1.84 0.06", "B -1.92 0.37 0.06", "N 1.87 -0.38 0.13", "N 0.61 1.80 0.13", "N -3.12 -0.37 0.03", "N -1.88 -2.52 0.03", "N -1.87 1.78 0.08", "N 0.61 -2.51 0.08", "B -3.14 -1.81 0.02", "B 1.87 -1.82 0.09", "B -0.64 2.53 0.08", "B 3.13 0.35 0.10", "B 1.87 2.53 0.09"], "next_states_found": [{"higher_by_eV": {"HSE06": 0.66}, "net_spin_μB": 1, "structure": "One O lies on a site of N, with 3 B at 1.45, 1.47 and 1.56 Å. One H lies 1.37 Å from the sheet's middle plane, in line with a site of N along the normal, with 1 N at 1.04 Å. The sheet bends by 0.2 Å across the cell."}]}, {"charge": 0, "method": "HSE06", "net_spin_μB": 0, "structure": "One O lies 0.12 Å along the normal and 0.06 Å sideways from a site of N, with 3 B at 1.42 (×2) and 1.71 Å. One H lies 1.64 Å along the normal and 1.16 Å sideways from a site of N, with 1 B at 1.22 Å. The sheet bends by 0.4 Å across the cell.", "Bader_charges_e": ["O -1.62", "H -0.65"], "one_electron_levels_in_the_gap_eV": {"HSE06": ["0.27: filled, 69% on N, 15% on H, 13% on B"], "r²SCAN+rVV10 with spin–orbit coupling": ["0.28 (×2): filled"]}, "nearest_atoms": ["O -0.53 -0.30 0.12", "H 0.53 0.30 1.98", "B 0.82 0.47 0.81", "B -0.49 -1.73 0.11", "B -1.74 0.44 0.11", "N 2.03 -0.27 0.36", "N 0.78 1.90 0.36", "N -2.97 -0.28 0.04", "N -1.73 -2.43 0.04", "N -1.71 1.86 0.18", "N 0.76 -2.41 0.18", "B -2.98 -1.72 0.02", "B 2.03 -1.68 0.22", "B -0.44 2.60 0.22"]}], "run_times": ["r²SCAN+rVV10 single point in our DFT code (50 atoms): 9 s on 4 vCPUs (AMD EPYC).", "r²SCAN+rVV10 rough relaxations of the search, up to eight in turn, in our DFT code, 16 runs (51 atoms): 36 to 4,679 s each on 4 vCPUs (AMD EPYC, Intel Xeon).", "relaxations with a learned potential, and not DFT (51 atoms): 10 s on one shared H100.", "relaxations with the learned potential PET-MAD, and not DFT (51 atoms): 119 s on 16 vCPUs (Intel Xeon).", "r²SCAN+rVV10 single point in our DFT code, 5 runs (162 to 163 atoms): 28 to 67 s each on 16 vCPUs (AMD EPYC).", "r²SCAN+rVV10 relaxation in our DFT code, 7 runs (163 atoms): 68 to 1,420 s each on 16 vCPUs (AMD EPYC, Intel Xeon).", "HSE06 single point in our DFT code (162 atoms): 16 s on one H200.", "HSE06 relaxation in our DFT code, 5 runs (163 atoms): 17 to 44 s each on one H200.", "HSE06 relaxation in our DFT code, 2 runs (163 atoms): 13 to 18 s each on one H100.", "HSE06 search for a lower electronic state in our DFT code, 3 runs (163 atoms): 31 to 35 s each on one H200.", "r²SCAN+rVV10 search for a lower electronic state in our DFT code, 3 runs (163 atoms): 131 to 157 s each on 16 vCPUs (AMD EPYC).", "screened hybrid single point in our DFT code (162 atoms): 33 s on one H200.", "screened hybrid single point with a search for a lower electronic state in our DFT code, 2 runs (163 atoms): 39 to 78 s each on one H200.", "rev-vdW-DF2 single point in our DFT code (162 atoms): 27 s on 16 vCPUs (AMD EPYC).", "rev-vdW-DF2 relaxation with a search for a lower electronic state in our DFT code, 3 runs (163 atoms): 111 to 216 s each on 16 vCPUs (AMD EPYC).", "r²SCAN+rVV10 spin–orbit single point in our DFT code (162 atoms): 14 s on one H200.", "r²SCAN+rVV10 spin–orbit single point with a search for a lower electronic state in our DFT code, 3 runs (163 atoms): 11 to 22 s each on one H200.", "screened hybrid single point with a search for a lower electronic state in our DFT code (163 atoms): 45 s on one H100."]}